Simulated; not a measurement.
{"formula": "La2Pd4ZnAs3", "space_group": "P-4m2", "property": "orbital make-up of the electronic states", "method": {"name": "r²SCAN, with Löwdin's projections of the states", "program": "our DFT code", "known_error": "In our tests on 61 crystals, our DFT code and VASP agreed within 0.05 eV on a centre and 1 point on a share nine times in ten, but another choice of orbitals often changes a share by 10 to 60% of itself, and typically moves a centre by 0.1 eV, or by 0.3 for an early metal's d and 0.7 for a metal's p."}, "notes": ["Our DFT code projects the states on free atoms' orbitals, made orthogonal by Löwdin's method, and our own script averages over energy, so counts and shares are approximate.", "A shell's centre is the mean energy of the middle 80% of its filled states, over all its element's atoms, and its marks are the means around their 10% and 90% points. Its count includes its share of the bonds, so a formally empty shell has one too.", "In our tests against measurement (in arXiv:1505.05245 and arXiv:2007.11150), r²SCAN put the d states of Zn and Cd 1.6 to 3.2 eV too high.", "Energies are from the Fermi level, and states are counted down to −12 eV, or −17 for La 5d, Zn 3d, As 4s and As 4p. A shell may have gaps between its marks, so its centre is a mean and needn't be a level. Weight in a distant band can pull a mark far out, and the centre too.", "Densities of states are of both spins, and are converged to about 5%, except beside narrow peaks and in dips. Those at the Fermi level are averaged over about 0.1 eV, so beside a steep edge they take in its tail.", "The rest of the states lies in shells that aren't named, such as most elements' outer s, or in no orbital, as between the atoms. Most metals' empty p shells aren't projected on, so their neighbours' counts and shares take in part of that weight.", "The d shell of La is wide enough to take in part of the neighbours' states, so its weight in the filled states and at the Fermi level can be too high.", "The f shell of La is empty in the free atom, so its count is mixed in from other states, and its weight in the filled states and at the Fermi level depends much on the projection."], "values": {"filled_shells": {"La 5d": {"electrons_per_atom": 2.1, "centre_eV": -2.64, "lower_mark_eV": null, "upper_mark_eV": -0.4}, "La 4f": {"electrons_per_atom": 0.2, "centre_eV": -1.99, "lower_mark_eV": -5.1, "upper_mark_eV": -0.2}, "Pd 4d": {"electrons_per_atom": 9.3, "centre_eV": -3.49, "lower_mark_eV": -5.2, "upper_mark_eV": -1.6}, "Zn 3d": {"electrons_per_atom": 10.0, "centre_eV": -7.6, "lower_mark_eV": -7.7, "upper_mark_eV": -7.1}, "As 4s": {"electrons_per_atom": 1.6, "centre_eV": -11.67, "lower_mark_eV": -12.2, "upper_mark_eV": -6.6}, "As 4p": {"electrons_per_atom": 3.7, "centre_eV": -3.74, "lower_mark_eV": -5.8, "upper_mark_eV": -0.7}}, "states_at_the_fermi_level_per_eV_per_atom": 0.46, "mean_states_per_eV_per_atom_in_ranges_from_the_fermi_level": {"−1.5 to 0 eV": 0.56, "−0.3 to 0 eV": 0.46, "0 to 0.3 eV": 0.43, "0 to 1.5 eV": 0.35}, "shares_at_the_fermi_level_percent": {"La 5d": 26, "As 4p": 25, "Pd 4d": 24, "La 4f": 5, "As 4s": 3, "the rest": 18}, "states_at_the_fermi_level_per_eV_per_atom_of_its_element": {"La 5d": 0.6, "La 4f": 0.11, "Pd 4d": 0.27, "Zn 3d": 0.009, "As 4s": 0.041, "As 4p": 0.37}}, "structure": {"cell": {"a": 4.354, "c": 10.235}, "sites": [["La", "2g", 0, 0.5, 0.2426], ["Pd", "1a", 0, 0, 0], ["Pd", "1b", 0.5, 0.5, 0], ["Pd", "2g", 0, 0.5, 0.6227], ["Zn", "1c", 0.5, 0.5, 0.5], ["As", "1d", 0, 0, 0.5], ["As", "2g", 0, 0.5, 0.8639]], "relaxed_in": "r²SCAN", "starting_structure": "a calculated one from the Alexandria database"}, "ground_state": {"method": "r²SCAN", "program": "our DFT code", "energy_above_hull_meV_per_atom": 65, "magnetic_order": "none"}, "notes_on_the_results": {"notes": ["Part of La 5d lies far down, among the s bands, which pull its lower mark down to −7.8 eV, so that isn't given as a value.", "Within 1.5 eV of the Fermi level the density of states, per eV and atom and averaged over about 0.1 eV, is highest (0.71) at −0.75 eV. Within 1.5 eV of the Fermi level it is lowest (0.25) at the upper end of that range."]}, "run_times": {"this_property": ["Our DFT code, r²SCAN single point with density of states (10 atoms, 256 k-points, 1,575-point k-mesh for the density of states): 36 s on 16 vCPUs (AMD EPYC)."]}}